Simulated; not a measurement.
{"formula": "Sr2NI", "space_group": "R-3m", "property": "Seebeck coefficient against doping and temperature", "of": {"carriers": "holes"}, "method": {"name": "Boltzmann equation at a constant relaxation time, on r²SCAN's bands with spin–orbit coupling and without rVV10", "program": "The DFT code and BoltzTraP2 26.3.1", "known_error": "In our only tests with gaps over 1 eV in r²SCAN, on three oxides and TiCoSb, whose gaps reach 2.2 eV, it fell short of all 14 measured coefficients, typically by a third."}, "notes": ["BoltzTraP2 interpolated the bands from 160 k-points that symmetry leaves distinct, and misses further points near the edges by about 1 meV.", "Each mass is that of one parabolic band with as many holes and the same conductivity or Seebeck coefficient.", "The values without an axis are for grains of all orientations side by side.", "While one sign of carrier conducts, the coefficient depends on how the relaxation time changes with energy, and not on its length. The second set of values has scattering in proportion to the density of states, which in doped crystals missed measurements by more, nearly always falling short, and sometimes had the wrong sign.", "Doping only moves the Fermi level in the static crystal's bands, which is crude at 10²¹ per cm³. Phonon drag and polarons are left out, and whether the crystal can be so doped or so heated isn't calculated.", "The remaining notes are on the crystal's structure and ground state.", "The gap in r²SCAN+rVV10 is typically 20 to 30% too narrow, by our tests."], "caution": "Some of these results are doubtful; see the notes after them.", "structure": {"cell": {"a": 3.994, "c": 23.087}, "sites": [["Sr", "6c", 0, 0, 0.2765], ["N", "3a", 0, 0, 0], ["I", "3b", 0, 0, 0.5]], "relaxed_in": "r²SCAN+rVV10", "starting_structure": "a measured one from the Crystallography Open Database"}, "values": {"net_doping_per_cm3": [1e+18, 1e+19, 1e+20, 1e+21], "seebeck_coefficient_microvolt_per_K": {"300 K": [846, 647, 449, 253], "600 K": [906, 708, 509, 311], "900 K": [929, 731, 532, 333]}, "seebeck_coefficient_with_scattering_by_density_of_states_microvolt_per_K": {"300 K": [822, 624, 427, 242], "600 K": [913, 715, 517, 320], "900 K": [946, 748, 550, 351]}, "seebeck_coefficient_by_axis_microvolt_per_K": {"a": {"300 K": [848, 650, 452, 255], "600 K": [907, 709, 510, 312], "900 K": [929, 731, 532, 333]}, "c": {"300 K": [809, 611, 413, 218], "600 K": [879, 681, 482, 285], "900 K": [925, 728, 530, 333]}}, "conductivity_over_relaxation_time_1e18_per_ohm_m_s": {"300 K": [0.0026, 0.026, 0.26, 2.5], "600 K": [0.0023, 0.023, 0.23, 2.3], "900 K": [0.0022, 0.022, 0.22, 2.2]}, "conductivity_over_relaxation_time_by_axis_1e18_per_ohm_m_s": {"a": {"300 K": [0.0037, 0.037, 0.37, 3.6], "600 K": [0.0033, 0.033, 0.33, 3.3], "900 K": [0.0032, 0.032, 0.32, 3.2]}, "c": {"300 K": [0.0005, 0.005, 0.05, 0.45], "600 K": [0.00034, 0.0034, 0.034, 0.33], "900 K": [0.0003, 0.003, 0.03, 0.3]}}, "fermi_level_below_the_valence_band_top_eV": {"300 K": [-0.2, -0.14, -0.08, -0.02], "600 K": [-0.44, -0.32, -0.2, -0.08], "900 K": [-0.69, -0.51, -0.34, -0.15]}, "conductivity_mass_in_electron_masses": {"300 K": [11, 11, 11, 11], "600 K": [12, 12, 12, 12], "900 K": [13, 13, 13, 13]}, "seebeck_mass_in_electron_masses": {"300 K": [15, 15, 15, 15], "600 K": [12, 12, 12, 12], "900 K": [9.7, 9.7, 9.7, 9.5]}, "highest_power_factor_over_relaxation_time_1e10_W_per_m_K2_s": {"300 K": 16, "600 K": 22, "900 K": 25}, "doping_at_that_power_factor_per_cm3": {"300 K": 1e+21, "600 K": 1e+21, "900 K": 1e+21}, "seebeck_coefficient_at_that_power_factor_microvolt_per_K": {"300 K": 253, "600 K": 311, "900 K": 333}, "gap_of_these_bands_eV": 2.22}, "ground_state": {"method": "r²SCAN+rVV10", "program": "dft", "energy_above_hull_meV_per_atom": 0, "magnetic_order": "none"}, "notes_on_the_results": {"notes": ["The holes are so heavy that they may hop rather than move in bands, which the calculation assumes.", "The bands have a gap of 2.22 eV, against a gap of 2.23 eV without spin–orbit coupling.", "Within 0.3 eV of their top, the valence bands have maxima at the zone-boundary point k = (0, 0.5, 1) (3 valleys), at the zone-boundary point k = (0, 0.5, 1) (3 valleys, 0.06 eV lower), at Γ (one valley, 0.18 eV lower) and at Γ (one valley, 0.25 eV lower). Here k is in the reciprocal axes of the conventional cell. Valleys with a barrier of under 15 meV between them count as one.", "The highest power factor is sought among the dopings of 10¹⁷ to 10²¹ per cm³ that give the coefficient the carriers' own sign, and leave the Fermi level within 0.5 eV of the gap. At 300, 600 and 900 K it is still rising at one of those limits."]}, "run_times": {"this_property": ["r²SCAN single point, 2 runs (4 atoms): 4 s (100 k-points) and 4 s (432 k-points) on 4 vCPUs (AMD EPYC).", "r²SCAN single point with band energies, 3 runs (4 atoms, 100 k-points): from 4 s (bands at 39 k-points) to 6 s (bands at 80 k-points) on 4 vCPUs (AMD EPYC), summing to 15 s.", "r²SCAN+SOC single point with band energies, 2 runs (4 atoms, 100 k-points): 13 s (bands at 49 k-points) and 16 s (bands at 48 k-points) on 4 vCPUs (Intel Xeon).", "r²SCAN+SOC single point with band energies (4 atoms, 100 k-points, bands at 91 k-points): 10 s on 16 vCPUs (Intel Xeon).", "BoltzTraP2, band interpolation and Boltzmann transport (4 atoms, 4 bands, 160 irreducible k-points): 5 s on 4 vCPUs (AMD EPYC).", "BoltzTraP2, band interpolation and search for valleys (4 atoms, 4 bands, 160 irreducible k-points): 3 s on 4 vCPUs (AMD EPYC).", "Together these used 6.7 vCPU-minutes."]}}